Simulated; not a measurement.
{"formula": "B2S2O9", "space_group": "C2", "property": "refractive index and optical absorption", "method": {"name": "r²SCAN+rVV10 by independent particles, moved to HSE06's gap, without excitons, local fields, phonons or spin–orbit coupling", "program": "dft", "known_error": "In our tests on 54 crystals with direct gaps over 1.2 eV, it missed the refractive index measured below the gap by 3% on average, while Abbe numbers were about a quarter too high, and absorption near the edge was often only half the measured."}, "notes": ["Local fields would lower the index and the absorption most for light polarised perpendicular to its layers. In our tests on four layered semiconductors, that index less the one within the layers was 0.2 to 0.6 too high, so a large birefringence may be half the real one, and a small one many times too small or of the wrong sign.", "The onsets share the error of HSE06's gap. In our tests on 19 crystals other than halides to which it gave over 6 eV, HSE06 missed the measured gap, mostly an edge of absorption, by 0.65 eV on average, and was usually too narrow.", "The remaining notes are on the crystal's structure and ground state.", "The gap in r²SCAN+rVV10 is typically 20 to 30% too narrow, by our tests."], "structure": {"cell": {"a": 7.769, "b": 4.151, "c": 8.459, "beta": 95.16}, "sites": [["B", "4c", 0.0019, 0, 0.8536], ["S", "4c", 0.1679, 0.4986, 0.7291], ["O", "2a", 0, 0.8552, 0], ["O", "4c", 0.0361, 0.7659, 0.7253], ["O", "4c", 0.1321, 0.2671, 0.8615], ["O", "4c", 0.166, 0.1614, 0.208], ["O", "4c", 0.1685, 0.3501, 0.5798]], "relaxed_in": "r²SCAN+rVV10", "starting_structure": "a calculated one from the Materials Project"}, "values": {"refractive_index_at_long_wavelengths": 1.62, "electronic_permittivity": 2.64, "refractive_index_at_589_nm": 1.63, "refractive_index_at_589_nm_by_polarisation": {"at 3° from a": 1.62, "along b": 1.63, "nearly perpendicular to the ab plane": 1.65}, "birefringence_at_long_wavelengths": 0.036, "birefringence_at_589_nm": 0.038, "abbe_number": 93, "onset_of_direct_absorption_at_1_per_μm_eV": 9.67, "onset_above_band_gap_eV": 0.57, "onset_of_direct_absorption_at_10_per_μm_eV": 10.23, "direct_absorption_at_589_nm_per_μm": 0, "efficiency_of_an_ideal_solar_cell_0.5_μm_thick_by_direct_absorption_percent": 0.0}, "ground_state": {"method": "r²SCAN+rVV10", "program": "dft", "energy_above_hull_meV_per_atom": 0, "magnetic_order": "none"}, "notes_on_the_results": {"notes": ["Every transition is moved up by 1.42 eV, which makes the least direct gap 9.36 eV, as in HSE06. The band gap in HSE06 is 9.10 eV, and without phonons nothing is absorbed between the two.", "The transition across r²SCAN+rVV10's least direct gap, at Γ, is forbidden or nearly so: its Kane energy 2|p|²/m is under 0.01 eV. The first transition at that point whose mean Kane energy is 1 eV or more lies 1.17 eV higher.", "Direct absorption that is under 1 per μm, but can still matter in a thick piece, begins at the least direct gap of 9.36 eV.", "Some polarisation reaches 1 per μm at 9.56 eV, and at 9.86 eV all of them do, a spread of 0.30 eV.", "Up to 16 eV, the mean ε₂, smoothed, has a peak of 5.6 at 11.8 eV."]}, "run_times": {"this_property": ["HSE06 single point with band energies (13 atoms, 50 k-points, bands at 3 k-points): 21 s on 16 vCPUs (AMD EPYC).", "r²SCAN+rVV10 single point with independent-particle optics, 2 runs (13 atoms, 128 k-points): 16 s (1 k-point for the optics, 28 empty bands) and 6.0 min (40 empty bands) on 4 vCPUs.", "Together these used 31 vCPU-minutes."]}}